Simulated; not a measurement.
{"formula": "Ba2BiAs2", "space_group": "Cmmm", "property": "relaxed structure and formation energy", "method": {"name": "r²SCAN+rVV10", "program": "dft"}, "notes": ["A learned potential took the relaxation's first steps, and DFT finished it. No distortion of lower symmetry was looked for, except any that an order of spins or orbitals brings, so the crystal may be unstable against one.", "The values with spin–orbit coupling rest on a further run, with no atom moved. All the others leave it out.", "The hull is built from a list of measured and predicted phases of these elements, in the same method. Most of those were relaxed by a learned potential and then loosely by DFT, which in a few left the potential's cell as it was.", "Without spin–orbit coupling, which lowers free atoms of Tl, Pb, Bi and Po, the cohesive energy is too high.", "The states at the Fermi level are averaged over about 0.1 eV.", "The formation energy is relative to bcc Ba, rhombohedral Bi and grey As."], "caution": "Some of these results are doubtful; see the notes after them.", "values": {"formation_energy_eV_per_atom": -1.037, "energy_above_hull_meV_per_atom": 57, "cohesive_energy_eV_per_atom": 3.66, "band_gap_eV": 0.0, "states_at_fermi_level_per_eV_per_atom": 0.35, "unenhanced_sommerfeld_coefficient_mJ_per_K2_per_mol_of_atoms": 0.83, "density_g_per_cm3": 6.6, "volume_Å3_per_atom": 31.89, "magnetic_order": "none", "formation_energy_with_spin_orbit_eV_per_atom": -1.046, "band_gap_with_spin_orbit_eV": 0.0, "states_at_fermi_level_with_spin_orbit_per_eV_per_atom": 0.24, "dimensions_of_bonding": 3, "is_polar": false, "nearest_neighbours_Å": {"As–As": 2.64, "Bi–As": 3.07, "Ba–As": 3.31}, "neighbours": {"Ba": "6 As (2 at 3.31 and 4 at 3.51 Å), 1 Ba at 3.77 Å and 4 Bi at 3.80 Å", "Bi": "2 As at 3.07 Å (180° apart) and 8 Ba at 3.80 Å", "As": "2 As at 2.64 Å (127° apart), 1 Bi at 3.07 Å and 6 Ba (2 at 3.31 and 4 at 3.51 Å)"}, "lowest_mixture_of_other_formulas": [{"formula": "Ba3As4", "space_group": "Fdd2", "share_of_atoms": 0.7, "formation_energy_eV_per_atom": -1.213, "structure_is_by_analogy": true}, {"formula": "BaBi2", "space_group": "P2_1/m", "share_of_atoms": 0.3, "formation_energy_eV_per_atom": -0.817, "structure_is_by_analogy": true}], "energy_above_that_mixture_meV_per_atom": 57}, "structure": {"cell": {"a": 4.724, "b": 14.664, "c": 4.604}, "sites": [["Ba", "4i", 0, 0.1285, 0], ["Bi", "2c", 0.5, 0, 0.5], ["As", "4j", 0, 0.2904, 0.5]], "relaxed_in": "r²SCAN+rVV10", "before_relaxation": {"source": "a calculated one from the Alexandria database", "space_group": "Cmmm", "cell": {"a": 4.75, "b": 15.086, "c": 4.641}, "sites": [["Ba", "4i", 0, 0.1302, 0], ["Bi", "2c", 0.5, 0, 0.5], ["As", "4j", 0, 0.2934, 0.5]]}}, "notes_on_the_results": {"notes": ["In a separate calculation of its elastic constants at 0 K, a strain lowered the structure's energy, so it came out mechanically unstable. These values are for it undistorted.", "Through its 6 As, Ba shares faces with 4 Ba, edges with 6 Ba, and corners with 4 Ba (Ba–As–Ba 140°). That count leaves out Bi.", "Another structure of this formula, one built by analogy with a form of Ba₂BiSb₂, in space group Immm, lies 30 meV per atom below the crystal. That structure has a formation energy of −1.067 eV per atom and 31.4 Å³ per atom, and is listed with 5 atoms in its primitive cell. On its own mesh of k-points, that structure's gap is zero in r²SCAN+rVV10.", "No lower state came from starting with parallel or opposed spins."], "on_the_method": {"known_error": "On compounds with a large volume per atom in our tests, it missed measured formation enthalpies by 0.06 eV per atom and volumes by 1.7% on average. Its competing phases and elements may have used any of our builds. Put on one zero, their energies agreed within 0.13 meV per atom in nine of ten, but about one magnetic run in fifty ended in another state."}}, "run_times": {"relaxation_and_ground_state": ["The learned potential PET-MAD, first guess at the structure, which DFT may not use (5 atoms): 17 s on 4 vCPUs (AMD EPYC).", "r²SCAN+rVV10 single point, 8 runs (5 atoms): from 7 s (75 k-points, spin-polarised) to 18 s (224 k-points, spin-polarised, light settings) on 4 vCPUs (Intel Xeon), summing to 91 s.", "r²SCAN+rVV10 single point, 4 runs (10 atoms, spin-polarised, light settings): from 4 s (108 k-points) to 9 s (120 k-points) on 16 vCPUs, summing to 30 s.", "r²SCAN+rVV10 relaxation (5 atoms, 240 k-points, 5 steps): 10 s on 16 vCPUs (Intel Xeon).", "r²SCAN+rVV10 single point with band energies (5 atoms, 270 k-points, bands at 245 k-points): 10 s on 16 vCPUs (Intel Xeon).", "r²SCAN+rVV10 single point with density of states (5 atoms, 144 k-points, 1,152-point k-mesh for the density of states): 4 s on 16 vCPUs (AMD EPYC).", "r²SCAN+rVV10+SOC single point with density of states (5 atoms, 144 k-points, 1,152-point k-mesh for the density of states): 22 s on 16 vCPUs (Intel Xeon).", "Together these used 27 vCPU-minutes."]}}